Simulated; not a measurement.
{"formula": "NpSbTe", "space_group": "P4/nmm", "property": "band gap", "method": {"name": "HSE06, without phonons or spin–orbit coupling", "program": "dft", "known_error": "In our tests HSE06 left no gap in two magnets that are measured to have one of about 1 eV or more."}, "notes": ["The calculation keeps the crystal's symmetry, so it could miss a gap that needs orbitals or charges to order, or atoms to pair.", "The remaining notes are on the crystal's structure and ground state.", "A partly filled 5f shell has several states in r²SCAN, and a calculation can end in one that is up to 0.1 eV per atom above the lowest, with another gap and another ranking of the magnetic orders. In our tests, r²SCAN's volumes for metals with moments on uranium, plutonium or americium ran from 6% too small to 15% too large.", "The ground state's moments on neptunium are the spins alone, without the orbital moments that spin–orbit coupling brings. The real moments on neptunium, and their order, may be quite different, and in many such metals they vanish.", "DFT can miss strong correlation in the 5f bands of neptunium, so the real states at the Fermi level may be quite different.", "r²SCAN+rVV10 can give a metal moments that are too large, or that the real one lacks, and can choose the wrong order."], "caution": "The crystal's structure or ground state is in some doubt; see the notes after the results.", "structure": {"origin_choice": 2, "cell": {"a": 4.325, "c": 9.305}, "sites": [["Np", "2c", 0.25, 0.25, 0.2749], ["Sb", "2a", 0.75, 0.25, 0], ["Te", "2c", 0.25, 0.25, 0.6283]], "relaxed_in": "r²SCAN+rVV10", "starting_structure": "a calculated one from the Materials Project"}, "values": {"band_gap_eV": 0.0}, "ground_state": {"method": "r²SCAN+rVV10", "program": "dft", "energy_above_hull_meV_per_atom": 0, "band_gap_eV": 0.0, "band_gap_with_spin_orbit_eV": 0.0, "magnetic_order": "antiferromagnetic"}, "notes_on_the_results": {"notes": ["The valence and conduction bands overlap, by at least 0.20 eV.", "The remaining notes are on the crystal's structure and ground state.", "In its magnetic order, a distortion strains the crystal by up to 0.7% and shifts atoms by up to 0.04 Å, which is averaged out in the structure that is given.", "The ground state's bands, in r²SCAN+rVV10, touch or overlap only slightly, and that functional can close a real gap.", "Spin–orbit coupling takes the ground state's density of states at the Fermi level from 0.15 to 0.19 per eV per atom."]}, "run_times": {"this_property": ["HSE06 single point with band energies (12 atoms, 48 k-points, bands at 15 k-points, spin-polarised): 42 min on 16 vCPUs (AMD EPYC).", "HSE06 single point with band energies (12 atoms, 48 k-points, bands at 15 k-points, spin-polarised): 14 min on 32 vCPUs (AMD EPYC).", "PBEsol+U single point, 3 runs (12 atoms, 8 k-points, spin-polarised): 20 to 38 s each on 4 vCPUs (AMD EPYC), summing to 80 s.", "PBEsol+U search for the lowest filling of the orbitals (12 atoms, 8 k-points, spin-polarised, light settings): 37 s on 4 vCPUs (AMD EPYC).", "Together these used 19 vCPU-hours."]}}